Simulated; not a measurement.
{"formula": "HfZr2Bi3", "space_group": "Cmcm", "property": "orbital make-up of the electronic states", "method": {"name": "r²SCAN+rVV10, with Löwdin's projections of the states", "program": "our DFT code", "known_error": "In our tests on 61 crystals, our DFT code and VASP agreed within 0.05 eV on a centre and 1 point on a share nine times in ten, but another choice of orbitals often changes a share by 10 to 60% of itself, and typically moves a centre by 0.1 eV, or by 0.3 for an early metal's d and 0.7 for a metal's p."}, "notes": ["Our DFT code projects the states on free atoms' orbitals, made orthogonal by Löwdin's method, and our own script averages over energy, so counts and shares are approximate.", "A shell's centre is the mean energy of the middle 80% of its filled states, over all its element's atoms, and its marks are the means around their 10% and 90% points. Its count includes its share of the bonds, so a formally empty shell has one too.", "Energies are from the Fermi level, and states are counted down to −17 eV. A shell may have gaps between its marks, so its centre is a mean and needn't be a level. Weight in a distant band can pull a mark far out, and the centre too.", "Densities of states are of both spins, and are converged to about 5%, except beside narrow peaks and in dips. Those at the Fermi level are averaged over about 0.1 eV, so beside a steep edge they take in its tail.", "The rest of the states lies in shells that aren't named, such as most elements' outer s, or in no orbital, as between the atoms. Most metals' empty p shells aren't projected on, so their neighbours' counts and shares take in part of that weight.", "These states are calculated without spin–orbit coupling, which would split Bi 6p and Hf 5d."], "structure": {"cell": {"a": 3.835, "b": 10.784, "c": 14.367}, "sites": [["Hf", "4c", 0, 0.1067, 0.25], ["Zr", "8f", 0, 0.4282, 0.1095], ["Bi", "4c", 0, 0.8209, 0.25], ["Bi", "8f", 0, 0.1416, 0.0507]], "relaxed_in": "r²SCAN+rVV10", "starting_structure": "a calculated one, made by putting other elements into a structure from the Materials Project or the Crystallography Open Database and relaxing it with the learned potential PET-OMat"}, "values": {"filled_shells": {"Hf 5d": {"electrons_per_atom": 3.1, "centre_eV": -1.75, "lower_mark_eV": -6.2, "upper_mark_eV": -0.2}, "Zr 4d": {"electrons_per_atom": 3.1, "centre_eV": -1.68, "lower_mark_eV": -5.9, "upper_mark_eV": -0.3}, "Bi 6s": {"electrons_per_atom": 1.6, "centre_eV": -11.16, "lower_mark_eV": -12.2, "upper_mark_eV": -8.0}, "Bi 6p": {"electrons_per_atom": 3.5, "centre_eV": -2.91, "lower_mark_eV": -5.0, "upper_mark_eV": -1.0}}, "states_at_the_fermi_level_per_eV_per_atom": 0.54, "mean_states_per_eV_per_atom_in_ranges_from_the_fermi_level": {"−1.5 to 0 eV": 0.81, "−0.3 to 0 eV": 0.81, "0 to 0.3 eV": 0.35, "0 to 1.5 eV": 0.46}, "shares_at_the_fermi_level_percent": {"Zr 4d": 53, "Hf 5d": 29, "Bi 6p": 14, "Bi 6s": 1, "the rest": 4}, "states_at_the_fermi_level_per_eV_per_atom_of_its_element": {"Hf 5d": 0.93, "Zr 4d": 0.85, "Bi 6s": 0.01, "Bi 6p": 0.15}}, "ground_state": {"method": "r²SCAN+rVV10", "program": "our DFT code", "energy_above_hull_meV_per_atom": 0, "magnetic_order": "none"}, "notes_on_the_results": {"notes": ["Within 1.5 eV of the Fermi level the density of states, per eV and atom and averaged over about 0.1 eV, is highest (1.02) at −0.65 eV. It stays above half of that from −2.83 to +0.03 eV, which reaches beyond those 1.5 eV. Within 1.5 eV of the Fermi level it is lowest (0.16) at +0.65 eV."]}, "run_times": {"this_property": ["Our DFT code, r²SCAN+rVV10 single point with density of states (12 atoms, 300 k-points, 1,620-point k-mesh for the density of states): 60 s on 16 vCPUs (AMD EPYC)."]}}